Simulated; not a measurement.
{"formula": "AuSb2Xe2F12", "space_group": "P-1", "property": "refractive index and optical absorption", "method": {"name": "r²SCAN+rVV10 by independent particles, moved to HSE06's gap, without excitons, local fields, phonons or spin–orbit coupling", "program": "dft", "known_error": "We have no test on magnets, and in our tests on 54 other crystals with direct gaps over 1.2 eV, it missed the refractive index measured below the gap by 3% on average."}, "notes": ["The onsets share the error of HSE06's gap. We have no test on such magnets, and in our tests on 44 magnetic insulators of 3d metals HSE06 missed the measured gap by 0.7 eV on average.", "The remaining notes are on the crystal's structure and ground state.", "Without a U, the gap in r²SCAN+rVV10 of a compound with moments on an open d shell can be several times too narrow.", "r²SCAN+rVV10 can choose the wrong magnetic order, or give one to a crystal that really has none."], "caution": "Some of these results are doubtful; see the notes after them.", "structure": {"cell": {"a": 5.111, "b": 7.622, "c": 7.81, "alpha": 93.03, "beta": 89.8, "gamma": 100.1}, "sites": [["Au", "1a", 0, 0, 0], ["Sb", "2i", 0.4495, 0.6965, 0.7503], ["Xe", "2i", 0.0561, 0.7994, 0.2724], ["F", "2i", 0.1405, 0.6531, 0.8851], ["F", "2i", 0.2215, 0.2347, 0.3573], ["F", "2i", 0.277, 0.5844, 0.5517], ["F", "2i", 0.3776, 0.1726, 0.0385], ["F", "2i", 0.3584, 0.9189, 0.7014], ["F", "2i", 0.4493, 0.5132, 0.1804]], "relaxed_in": "r²SCAN+rVV10", "starting_structure": "a calculated one from the Materials Project"}, "values": {"refractive_index_at_long_wavelengths": 1.65, "electronic_permittivity": 2.73, "refractive_index_at_589_nm": 1.74, "refractive_index_at_589_nm_by_polarisation": {"at 38° from b": 1.6, "nearly perpendicular to the bc plane": 1.68, "at 35° from c": 1.94}, "birefringence_at_long_wavelengths": 0.265, "birefringence_at_589_nm": 0.343, "abbe_number": null, "onset_of_direct_absorption_at_1_per_μm_eV": 2.16, "onset_above_band_gap_eV": 0.03, "onset_of_direct_absorption_at_10_per_μm_eV": 3.72, "direct_absorption_at_589_nm_per_μm": 0, "efficiency_of_an_ideal_solar_cell_0.5_μm_thick_by_direct_absorption_percent": 3.7}, "ground_state": {"method": "r²SCAN+rVV10", "program": "dft", "energy_above_hull_meV_per_atom": 0, "magnetic_order": "antiferromagnetic"}, "notes_on_the_results": {"notes": ["Every transition is moved up by 1.09 eV, which makes the least direct gap 2.16 eV, as in HSE06. The band gap in HSE06 is 2.13 eV, and without phonons nothing is absorbed between the two.", "The transition across r²SCAN+rVV10's least direct gap is weak: its Kane energy 2|p|²/m is 0.01 eV, as a mean over polarisations. No transition at that point up to 3.0 eV higher has a mean Kane energy of 1 eV.", "Up to 9 eV, the mean ε₂, smoothed by 0.1 eV, has 5 peaks, of which the lowest in energy and the most prominent are 3.5 at 3.8 eV, 0.99 at 6.3 eV, 2.0 at 7.2 eV and 1.1 at 8.3 eV.", "The mean index rises by 0.0273 from 656 to 486 nm, for an Abbe number of 27.4, which doesn't count, since the crystal absorbs at or near those wavelengths.", "Sunlight (AM1.5G) offers 11.9 mA/cm² above the band gap of 2.13 eV, of which a film 500 nm thick on a mirror, with no reflection at its front, absorbs 2.2. With only the radiative loss of a perfect absorber with that gap, a film's efficiency would be 3.7%. That is as uncertain as the absorption near the edge.", "The shift exceeds the gap that it corrects, so the strength of the absorption near the edge is uncertain. Where that absorption is strong, the index is uncertain too, even at long wavelengths. In a magnet one shift for all transitions is crude, and those within an ion's own shell, which colour many such crystals, are missing. If p, d or f levels of Au, Sb and Xe form a band edge, spin–orbit coupling mixes them, which can brighten a weak or forbidden transition, though not one that parity forbids.", "Spin–orbit coupling, which is left out, narrows the band gap by an estimated 0.06 eV, and may move the onsets by as much. The absorption at 589 nm could then be much stronger.", "The remaining notes are on the crystal's structure and ground state.", "The crystal's relaxation moved far from the starting structure."]}, "run_times": {"this_property": ["HSE06 single point with band energies (34 atoms, 18 k-points, bands at 6 k-points, spin-polarised): 76 s on 32 vCPUs (AMD EPYC).", "r²SCAN+rVV10 single point with independent-particle optics (34 atoms, 80 k-points, 268 bands, k·p interpolation between the k-points, spin-polarised): 2.3 min on 16 vCPUs (AMD EPYC).", "r²SCAN+rVV10 single point with independent-particle optics (34 atoms, 80 k-points, 1 k-point for the optics, 46 empty bands, spin-polarised): 2.3 min on 16 vCPUs (AMD EPYC).", "Together these used 1.9 vCPU-hours."]}}